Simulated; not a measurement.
{"formula": "Ir5Ga", "space_group": "Cmmm", "property": "relaxed structure and formation energy", "method": {"name": "r²SCAN", "program": "dft", "known_error": "On alloys and other crystals with few anions or none in our tests, it missed measured formation enthalpies by 0.05 eV per atom and volumes by 1.5% on average. Its competing phases and elements may have used any of our builds. Put on one zero, their energies agreed within 0.13 meV per atom in nine of ten, but about one magnetic run in fifty ended in another state."}, "notes": ["A learned potential took the relaxation's first steps, and DFT finished it. No distortion of lower symmetry was looked for, except any that an order of spins or orbitals brings, so the crystal may be unstable against one.", "The values with spin–orbit coupling rest on a further run, with no atom moved. All the others leave it out.", "The hull is built from a list of measured and predicted phases of these elements, in the same method. Most of those were relaxed by a learned potential and then loosely by DFT, which in a few left the potential's cell as it was.", "In our tests the cohesive energies of 22 transition metals missed by 0.4 eV per atom on average, and a compound carries its elements' errors in proportion.", "The states at the Fermi level are averaged over about 0.1 eV.", "A label such as Ir1 counts that element's sites, in the structure's order.", "The formation energy is relative to fcc Ir and α-Ga.", "Our list of phases has no other structure of this formula, so none was compared."], "values": {"formation_energy_eV_per_atom": -0.066, "energy_above_hull_meV_per_atom": 81, "cohesive_energy_eV_per_atom": 6.48, "band_gap_eV": 0.0, "states_at_fermi_level_per_eV_per_atom": 0.84, "unenhanced_sommerfeld_coefficient_mJ_per_K2_per_mol_of_atoms": 1.97, "density_g_per_cm3": 20.05, "volume_Å3_per_atom": 14.23, "magnetic_order": "none", "formation_energy_with_spin_orbit_eV_per_atom": -0.066, "band_gap_with_spin_orbit_eV": 0.0, "states_at_fermi_level_with_spin_orbit_per_eV_per_atom": 0.77, "dimensions_of_bonding": 3, "is_polar": false, "nearest_neighbours_Å": {"Ir–Ir": 2.66, "Ir–Ga": 2.71}, "neighbours": {"Ir1": "4 Ga at 2.71 Å and 8 Ir (4 at 2.73 and 4 at 2.76 Å) [cuboctahedron]", "Ir2": "10 Ir at 2.68 to 2.74 Å and 2 Ga at 2.71 Å [cuboctahedron]", "Ir3": "10 Ir at 2.66 to 2.76 Å and 2 Ga at 2.77 Å [cuboctahedron]", "Ga": "12 Ir (8 at 2.71 and 4 at 2.77 Å) [cuboctahedron]"}, "shortest_distances_of_other_pairs_Å": {"Ga–Ga": 3.81}, "lowest_mixture_of_other_formulas": [{"formula": "Ir", "share_of_atoms": 0.667}, {"formula": "IrGa", "space_group": "C2/m", "share_of_atoms": 0.333, "formation_energy_eV_per_atom": -0.441, "structure_is_by_analogy": true}], "energy_above_that_mixture_meV_per_atom": 81}, "structure": {"cell": {"a": 3.859, "b": 11.616, "c": 3.809}, "sites": [["Ir", "2a", 0, 0, 0], ["Ir", "4i", 0, 0.334, 0], ["Ir", "4j", 0, 0.1714, 0.5], ["Ga", "2c", 0.5, 0, 0.5]], "relaxed_in": "r²SCAN", "before_relaxation": {"source": "a calculated one from the Alexandria database", "space_group": "Cmmm", "cell": {"a": 3.891, "b": 11.716, "c": 3.845}, "sites": [["Ir", "2a", 0, 0, 0], ["Ir", "4i", 0, 0.3335, 0], ["Ir", "4j", 0, 0.1714, 0.5], ["Ga", "2c", 0.5, 0, 0.5]]}}, "notes_on_the_results": {"notes": ["The IrGa in the mixture lies 11 meV per atom below a measured form, which is in space group Pm-3m (COD 1523837).", "No lower state came from starting with parallel or opposed spins."]}, "run_times": {"relaxation_and_ground_state": ["The learned potential PET-MAD, first guess at the structure, which DFT may not use (6 atoms): 9 s on 4 vCPUs (AMD EPYC).", "r²SCAN single point, 17 runs: from 6 s (6 atoms, 378 k-points, light settings) to 25 s (12 atoms, 200 k-points, spin-polarised, light settings) on 4 vCPUs (AMD EPYC), summing to 3.5 min.", "r²SCAN relaxation (6 atoms, 480 k-points, 5 steps): 11 s on 4 vCPUs (AMD EPYC).", "r²SCAN relaxation (6 atoms, 972 k-points, 4 steps): 9 s on 16 vCPUs (AMD EPYC).", "r²SCAN single point with band energies (6 atoms, 540 k-points, bands at 375 k-points): 8 s on 16 vCPUs (AMD EPYC).", "r²SCAN single point with density of states (6 atoms, 256 k-points, 2,048-point k-mesh for the density of states): 14 s on 4 vCPUs (AMD EPYC).", "r²SCAN+SOC single point with density of states (6 atoms, 256 k-points, 2,048-point k-mesh for the density of states): 22 s on 16 vCPUs (AMD EPYC).", "Together these used 27 vCPU-minutes."]}}